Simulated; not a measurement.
{"material": "VPd₃ on ZnO(000-1)", "family": "contacts to zinc oxide and gallium oxide", "design": {"semiconductor": "ZnO", "face": "(000-1)", "contact": "VPd3"}, "name": "VPd₃ on ZnO(000-1)", "semiconductor": "ZnO", "semiconductor_face": "(000-1)", "contact": "VPd3", "contact_structure": "relaxed from COD 2311010", "contact_space_group": "I4/mmm", "spin": "none, so any magnetic order is left out", "terminating_element": null, "segregated_element": null, "method": "Periodic cells of alternating semiconductor and contact, each with two interfaces and its own orientation of the contact, which takes the strain. The learned potential PET-MAD chose each cell's endings and arrangement. Our DFT code then relaxed all but the semiconductor's middle in r²SCAN (PAW, 480 eV). A barrier joins r²SCAN's Fermi level to the bulk's HSE06 band edges through the electrostatic potential in that middle, with spin–orbit coupling in the valence edge. It is the named face's, and the interface energy is the mean of that face's and the opposite one's. The interface energy is against the bulk semiconductor and the strained contact, whose strain energy is the learned potential's, at the chemical potentials given, which are in the middle of any range that is left free, and against the pure element for any added atoms. That with no reservoir has each cell at the potentials that favour it least, of those that the two crystals allow. A relaxation has settled once its forces are under 0.12 eV/Å and the next step promises under 0.03 eV, or once they are under 0.35 eV/Å and two steps have gained under 0.03 eV.", "check_against_measurements": {"summary": "This method failed its comparison with measurements on such contacts. Against published electron barriers of 28 contacts on ZnO and β-Ga₂O₃, it was 0.57 eV off (root mean square), and 0.28 eV too low on average. The difference between two contacts was 0.75 eV off, which is worse than the 0.25 eV of predicting none, as it makes barriers vary with the metal far more than measured ones do. Compounds and interface energies are unchecked. That comparison came before the search was made to favour stoichiometric faces, and a rerun of most of its cases was still worse than predicting none. The calculated gaps of ZnO and β-Ga₂O₃ are only 2.50 and 4.19 eV, against a measured 3.35 (as quoted in Allen's thesis, University of Canterbury, 2008) and 4.88 (as quoted by Mock et al., Physical Review B 96, 245205, 2017), so hole barriers are probably too low. So these values are this method's, and aren't known to be a real contact's.", "properties": {}}, "notes": ["on this polar face the barrier is rough, as the potential's slope in the semiconductor's middle is followed in a straight line to the face", "every interface is clean and at 0 K; the search lets the outer 3 to 4 Å of each crystal mix, which for a reactive metal can take up most or all of the contact, as that may be only 11 Å thick", "the search is short and can miss the lowest arrangement, and the barriers have no image lowering or band bending", "the k-mesh is shifted to leave out the zone's centre, so states at a band's very edge aren't sampled; a negative barrier means that the Fermi level lies in the band, and its size is rough", "VASP supplied the band edges' small steps from the k-mesh to the true extrema, and the spin–orbit shift", "in choosing the cells, any more or less O than a stoichiometric face has was priced at whichever end of the semiconductor's range of chemical potentials favours it least", "the search could add or remove outer atoms, so the element that meets the contact needn't be the one that usually ends this face"], "caution": "Some of these results are doubtful; see the notes after them.", "electron_barrier_eV": 0.36, "hole_barrier_eV": 2.14, "hse06_band_gap_eV": 2.5, "interface_energy_J_per_m2": 0.84, "interface_energy_with_no_reservoir_J_per_m2": 0.96, "values_are": "means over the cells", "cells_without_a_result": 0, "barrier_standard_error_eV": 0.5, "barrier_standard_error_is": "from these cells' scatter", "chemical_potentials_against_the_elements_eV": {"Zn": -1.64, "O": -1.64, "V": -0.49, "Pd": -0.16}, "cells": [{"contact_face": "(001)", "contact_strains_percent": [3.3, -0.6], "area_angstrom2": 45.4, "formula": "O45Pd36V12Zn45", "electron_barrier_eV": 0.86, "hole_barrier_eV": 1.64, "interface_energy_J_per_m2": 0.8, "rough_electron_barrier_at_the_opposite_face_eV": -0.47, "k_mesh": [6, 4, 1], "largest_force_eV_per_angstrom": 0.093, "relaxation_settled": true, "thickest_mixed_layer_angstrom": 0.8, "contact_atoms": 48, "contact_atoms_over_3.6_angstrom_from_the_semiconductors": 29, "structure_from_the_learned_potential": {"lattice_angstrom": [[4.858, 2.805, 0.0], [-6.478, 5.61, 0.0], [-1.365, -2.055, 39.306]], "species": ["V", "V", "Pd", "Pd", "Pd", "V", "Pd", "Pd", "Pd", "Pd", "Pd", "Pd", "Zn", "Zn", "Zn", "Zn", "Zn", "V", "O", "O", "O", "O", "O", "Zn", "Zn", "Zn", "Zn", "Zn", "O", "O", "O", "O", "O", "Zn", "Zn", "Zn", "Zn", "Zn", "O", "O", "O", "O", "O", "Zn", "Zn", "Zn", "Zn", "Zn", "O", "O", "O", "O", "O", "Zn", "Zn", "Zn", "Zn", "Zn", "O", "O", "O", "O", "O", "Zn", "Zn", "Zn", "Zn", "Zn", "O", "O", "O", "O", "O", "Zn", "Zn", "Zn", "Zn", "Zn", "O", "O", "O", "O", "O", "Zn", "Zn", "Zn", "Zn", "Zn", "O", "O", "O", "O", "O", "Zn", "Zn", "Zn", "Zn", "O", "O", "O", "O", "O", "Pd", "Pd", "Pd", "Zn", "V", "V", "Pd", "Pd", "Pd", "Pd", "Pd", "Pd", "V", "V", "V", "Pd", "Pd", "Pd", "Pd", "Pd", "Pd", "Pd", "Pd", "Pd", "V", "V", "V", "Pd", "Pd", "Pd", "Pd", "Pd", "Pd", "Pd", "Pd", "Pd"], "cartesian_positions_angstrom": [[3.094, 2.416, -15.121], [-4.464, 4.286, -15.124], [1.739, 4.752, -15.089], [0.649, 1.075, -15.068], [-1.986, 5.643, -15.067], [-0.681, 3.352, -15.069], [-1.508, 7.558, -13.257], [-3.928, 6.146, -13.258], [-1.28, 1.454, -13.195], [-2.627, 3.784, -13.19], [1.254, 2.918, -13.158], [-0.089, 5.248, -13.152], [-0.761, 3.303, -11.574], [0.557, 1.073, -11.558], [-2.038, 5.562, -11.551], [3.17, 2.104, -11.088], [-4.698, 4.509, -11.086], [1.592, 4.666, -10.715], [-4.625, 6.415, -10.168], [-1.623, 6.823, -10.167], [2.977, 3.837, -10.054], [-3.288, 3.478, -10.054], [0.214, 3.877, -9.992], [-4.848, 6.539, -8.225], [-1.623, 6.565, -8.224], [0.001, 3.746, -7.996], [3.241, 3.731, -8.032], [-3.25, 3.755, -8.032], [-3.218, 5.623, -7.542], [-6.461, 5.629, -7.542], [-1.623, 2.808, -7.499], [1.622, 2.778, -7.503], [-0.027, 5.634, -7.503], [-3.235, 5.627, -5.547], [-1.622, 2.806, -5.486], [-0.015, 5.628, -5.507], [0.014, -0.001, -5.547], [1.624, 2.787, -5.507], [1.622, 0.927, -4.913], [-3.242, 3.754, -4.924], [-1.628, 6.557, -4.913], [3.246, 3.736, -4.924], [0.006, 3.747, -4.924], [1.619, 0.935, -2.929], [-3.239, 3.74, -2.929], [-1.619, 6.545, -2.929], [3.239, 3.74, -2.929], [0.0, 3.74, -2.929], [-3.239, 5.61, -2.296], [-1.619, 2.805, -2.296], [0.0, 5.61, -2.296], [0.0, 0.0, -2.296], [1.619, 2.805, -2.296], [-3.239, 5.61, -0.316], [-1.619, 2.805, -0.316], [0.0, 5.61, -0.316], [0.0, 0.0, -0.316], [1.619, 2.805, -0.316], [1.619, 0.935, 0.316], [-3.239, 3.74, 0.316], [-1.619, 6.545, 0.316], [3.239, 3.74, 0.316], [0.0, 3.74, 0.316], [1.619, 0.935, 2.296], [-3.239, 3.74, 2.296], [-1.619, 6.545, 2.296], [3.239, 3.74, 2.296], [0.0, 3.74, 2.296], [-3.239, 5.61, 2.929], [-1.619, 2.805, 2.929], [0.0, 5.61, 2.929], [0.0, 0.0, 2.929], [1.619, 2.805, 2.929], [-3.235, 5.605, 4.903], [-1.619, 2.806, 4.904], [0.003, 5.608, 4.914], [-0.008, -0.006, 4.907], [1.613, 2.796, 4.907], [1.618, 0.924, 5.537], [-3.23, 3.742, 5.534], [-1.624, 6.545, 5.524], [3.231, 3.741, 5.537], [0.0, 3.731, 5.525], [-1.558, 6.495, 7.512], [-0.006, 3.807, 7.514], [-4.859, 6.507, 7.502], [3.212, 3.748, 7.502], [-3.267, 3.717, 7.519], [0.022, 5.617, 8.108], [-1.651, 8.389, 8.114], [1.587, 2.781, 8.115], [-1.6, 2.818, 8.165], [-3.213, 5.612, 8.166], [4.765, 2.831, 10.043], [1.607, 2.694, 10.044], [-1.726, 2.82, 10.083], [-3.274, 5.488, 10.082], [3.122, 3.757, 10.553], [-4.893, 6.418, 10.553], [-2.794, 3.985, 11.103], [-2.03, 6.861, 11.272], [0.079, 3.21, 11.271], [-0.929, 5.061, 12.52], [-4.898, 6.251, 12.695], [2.977, 3.841, 12.696], [-3.49, 3.582, 12.811], [-2.308, 7.324, 12.917], [0.342, 2.737, 12.917], [-2.86, 5.506, 14.621], [-1.509, 3.167, 14.622], [-0.438, 6.914, 14.623], [0.921, 4.563, 14.625], [2.273, 2.237, 14.794], [-0.154, 0.833, 14.797], [2.797, 4.139, 16.594], [-4.722, 5.944, 16.592], [-0.972, 5.037, 16.561], [-2.28, 7.317, 16.601], [-3.395, 3.64, 16.566], [0.35, 2.766, 16.602], [2.276, 2.234, 18.475], [-0.417, 6.907, 18.511], [-1.511, 3.177, 18.513], [-0.152, 0.832, 18.475], [-2.854, 5.499, 18.513], [0.923, 4.583, 18.512], [-3.396, 3.636, 20.412], [0.382, 2.699, 20.389], [-2.316, 7.376, 20.398], [2.818, 4.096, 20.391], [-4.743, 5.978, 20.403], [-0.966, 5.05, 20.416], [0.93, 4.568, 22.303], [-0.156, 0.833, 22.298], [-2.855, 5.51, 22.331], [-1.504, 3.164, 22.296], [2.272, 2.237, 22.305], [-0.422, 6.91, 22.332]]}, "structure_relaxed_in_r2scan": {"lattice_angstrom": [[4.858, 2.805, 0.0], [-6.478, 5.61, 0.0], [-1.349, -2.045, 39.274]], "species": ["V", "V", "Pd", "Pd", "Pd", "V", "Pd", "Pd", "Pd", "Pd", "Pd", "Pd", "Zn", "Zn", "Zn", "Zn", "Zn", "V", "O", "O", "O", "O", "O", "Zn", "Zn", "Zn", "Zn", "Zn", "O", "O", "O", "O", "O", "Zn", "Zn", "Zn", "Zn", "Zn", "O", "O", "O", "O", "O", "Zn", "Zn", "Zn", "Zn", "Zn", "O", "O", "O", "O", "O", "Zn", "Zn", "Zn", "Zn", "Zn", "O", "O", "O", "O", "O", "Zn", "Zn", "Zn", "Zn", "Zn", "O", "O", "O", "O", "O", "Zn", "Zn", "Zn", "Zn", "Zn", "O", "O", "O", "O", "O", "Zn", "Zn", "Zn", "Zn", "Zn", "O", "O", "O", "O", "O", "Zn", "Zn", "Zn", "Zn", "O", "O", "O", "O", "O", "Pd", "Pd", "Pd", "Zn", "V", "V", "Pd", "Pd", "Pd", "Pd", "Pd", "Pd", "V", "V", "V", "Pd", "Pd", "Pd", "Pd", "Pd", "Pd", "Pd", "Pd", "Pd", "V", "V", "V", "Pd", "Pd", "Pd", "Pd", "Pd", "Pd", "Pd", "Pd", "Pd"], "cartesian_positions_angstrom": [[3.09, 2.397, -15.108], [-4.476, 4.298, -15.113], [1.729, 4.748, -15.089], [0.63, 1.073, -15.061], [-2.005, 5.63, -15.063], [-0.693, 3.348, -15.079], [-1.516, 7.557, -13.259], [-3.937, 6.14, -13.26], [-1.296, 1.46, -13.17], [-2.635, 3.768, -13.165], [1.26, 2.924, -13.151], [-0.088, 5.249, -13.156], [-0.742, 3.321, -11.588], [0.58, 1.064, -11.597], [-2.034, 5.592, -11.598], [3.16, 2.115, -11.103], [-4.69, 4.494, -11.104], [1.616, 4.677, -10.768], [-4.635, 6.414, -10.169], [-1.625, 6.814, -10.17], [2.966, 3.849, -10.042], [-3.288, 3.455, -10.043], [0.248, 3.885, -10.01], [-4.855, 6.532, -8.243], [-1.632, 6.56, -8.244], [0.007, 3.747, -8.027], [3.236, 3.731, -8.044], [-3.251, 3.747, -8.044], [-3.224, 5.616, -7.536], [-6.468, 5.625, -7.536], [-1.617, 2.81, -7.497], [1.618, 2.771, -7.499], [-0.034, 5.631, -7.5], [-3.236, 5.624, -5.552], [-1.621, 2.806, -5.494], [-0.017, 5.626, -5.512], [0.012, -0.001, -5.552], [1.622, 2.786, -5.512], [1.621, 0.924, -4.908], [-3.243, 3.75, -4.92], [-1.63, 6.556, -4.908], [3.244, 3.735, -4.919], [0.006, 3.746, -4.917], [1.619, 0.935, -2.929], [-3.239, 3.74, -2.929], [-1.619, 6.545, -2.929], [3.239, 3.74, -2.929], [0.0, 3.74, -2.929], [-3.239, 5.61, -2.296], [-1.619, 2.805, -2.296], [0.0, 5.61, -2.296], [0.0, 0.0, -2.296], [1.619, 2.805, -2.296], [-3.239, 5.61, -0.316], [-1.619, 2.805, -0.316], [0.0, 5.61, -0.316], [0.0, 0.0, -0.316], [1.619, 2.805, -0.316], [1.619, 0.935, 0.316], [-3.239, 3.74, 0.316], [-1.619, 6.545, 0.316], [3.239, 3.74, 0.316], [0.0, 3.74, 0.316], [1.619, 0.935, 2.296], [-3.239, 3.74, 2.296], [-1.619, 6.545, 2.296], [3.239, 3.74, 2.296], [0.0, 3.74, 2.296], [-3.239, 5.61, 2.929], [-1.619, 2.805, 2.929], [0.0, 5.61, 2.929], [0.0, 0.0, 2.929], [1.619, 2.805, 2.929], [-3.237, 5.601, 4.906], [-1.624, 2.808, 4.906], [0.004, 5.609, 4.92], [-0.01, -0.005, 4.912], [1.612, 2.795, 4.912], [1.618, 0.921, 5.532], [-3.232, 3.741, 5.538], [-1.628, 6.542, 5.516], [3.229, 3.742, 5.532], [-0.004, 3.73, 5.516], [-1.569, 6.49, 7.506], [-0.017, 3.803, 7.507], [-4.858, 6.504, 7.501], [3.208, 3.753, 7.501], [-3.272, 3.715, 7.532], [0.012, 5.612, 8.105], [-1.654, 8.385, 8.093], [1.581, 2.781, 8.094], [-1.606, 2.815, 8.176], [-3.218, 5.608, 8.176], [4.759, 2.815, 10.024], [1.588, 2.701, 10.024], [-1.713, 2.814, 10.105], [-3.271, 5.51, 10.104], [3.118, 3.74, 10.56], [-4.912, 6.426, 10.56], [-2.794, 3.988, 11.118], [-2.049, 6.874, 11.27], [0.082, 3.193, 11.272], [-0.925, 5.064, 12.495], [-4.907, 6.234, 12.677], [2.962, 3.843, 12.677], [-3.481, 3.591, 12.847], [-2.291, 7.328, 12.93], [0.345, 2.748, 12.931], [-2.856, 5.516, 14.627], [-1.5, 3.168, 14.633], [-0.433, 6.923, 14.631], [0.931, 4.563, 14.629], [2.274, 2.238, 14.758], [-0.156, 0.837, 14.766], [2.794, 4.132, 16.572], [-4.723, 5.953, 16.568], [-0.962, 5.042, 16.541], [-2.289, 7.328, 16.586], [-3.396, 3.64, 16.555], [0.362, 2.758, 16.588], [2.276, 2.236, 18.461], [-0.418, 6.91, 18.491], [-1.511, 3.178, 18.492], [-0.15, 0.834, 18.462], [-2.854, 5.5, 18.491], [0.923, 4.586, 18.497], [-3.394, 3.64, 20.379], [0.384, 2.699, 20.358], [-2.32, 7.382, 20.361], [2.82, 4.097, 20.377], [-4.74, 5.974, 20.388], [-0.971, 5.056, 20.398], [0.93, 4.572, 22.276], [-0.156, 0.837, 22.277], [-2.855, 5.513, 22.318], [-1.501, 3.168, 22.276], [2.274, 2.239, 22.282], [-0.424, 6.913, 22.319]]}}, {"contact_face": "(112)", "contact_strains_percent": [3.3, 2.7], "area_angstrom2": 54.5, "formula": "O54Pd42V14Zn53", "electron_barrier_eV": -0.14, "hole_barrier_eV": 2.64, "interface_energy_J_per_m2": 0.89, "rough_electron_barrier_at_the_opposite_face_eV": -0.5, "k_mesh": [6, 4, 1], "largest_force_eV_per_angstrom": 0.078, "relaxation_settled": true, "thickest_mixed_layer_angstrom": 2.6, "contact_atoms": 56, "contact_atoms_over_3.6_angstrom_from_the_semiconductors": 37, "structure_from_the_learned_potential": {"lattice_angstrom": [[4.858, 2.805, 0.0], [-4.858, 8.415, 0.0], [4.01, -1.321, 39.071]], "species": ["V", "V", "Pd", "Pd", "Pd", "Pd", "Pd", "Pd", "Zn", "Pd", "Pd", "Pd", "Pd", "Pd", "V", "Pd", "Zn", "O", "Zn", "Zn", "Zn", "V", "Zn", "O", "O", "O", "O", "O", "O", "Zn", "Zn", "Zn", "Zn", "Zn", "O", "O", "O", "O", "O", "Zn", "Zn", "Zn", "Zn", "Zn", "Zn", "Zn", "O", "O", "O", "O", "O", "O", "Zn", "Zn", "Zn", "Zn", "Zn", "Zn", "O", "O", "O", "O", "O", "O", "Zn", "Zn", "Zn", "Zn", "Zn", "Zn", "O", "O", "O", "O", "O", "O", "Zn", "Zn", "Zn", "Zn", "Zn", "Zn", "O", "O", "O", "O", "O", "O", "Zn", "Zn", "Zn", "Zn", "Zn", "Zn", "O", "O", "O", "O", "O", "O", "Zn", "Zn", "Zn", "Zn", "Zn", "Zn", "O", "O", "O", "O", "O", "O", "Zn", "Zn", "Zn", "Zn", "Zn", "O", "O", "O", "O", "O", "O", "V", "Pd", "V", "Pd", "Pd", "Pd", "Pd", "Pd", "Pd", "Pd", "Pd", "Pd", "Pd", "V", "V", "Pd", "V", "V", "Pd", "Pd", "Pd", "Pd", "Pd", "Pd", "V", "V", "Pd", "Pd", "Pd", "Pd", "Pd", "Pd", "V", "V", "Pd", "Pd", "Pd", "Pd", "Pd", "Pd"], "cartesian_positions_angstrom": [[1.872, 4.653, -15.494], [-0.393, 9.015, -15.432], [-0.517, 3.374, -15.466], [-2.877, 7.637, -15.48], [-0.467, 6.228, -15.372], [-2.856, 4.837, -15.387], [-0.482, 0.548, -15.34], [1.93, 2.018, -15.406], [-2.1, 3.436, -13.408], [-4.27, 7.477, -13.239], [0.283, 4.734, -13.29], [0.431, 7.577, -13.157], [-1.958, 9.056, -13.341], [2.742, 3.541, -13.05], [-1.863, 6.453, -13.017], [0.375, 1.966, -12.907], [4.698, 2.847, -11.089], [-1.695, 6.499, -11.06], [-1.569, 2.701, -11.095], [1.391, 8.375, -10.98], [0.217, 5.703, -11.066], [1.533, 2.776, -10.763], [-1.514, 8.546, -11.004], [1.659, 1.123, -10.097], [1.752, 6.528, -10.162], [-0.031, 9.452, -10.083], [3.031, 3.648, -10.098], [0.138, 3.668, -10.097], [-1.624, 8.429, -7.533], [-0.003, 9.382, -8.144], [1.654, 6.54, -8.208], [3.229, 3.74, -8.091], [-3.247, 9.368, -8.081], [0.005, 3.737, -8.078], [0.025, 5.62, -7.556], [-1.61, 2.808, -7.532], [1.604, 8.404, -7.541], [4.858, 2.828, -7.52], [1.617, 2.813, -7.482], [-1.624, 6.544, -7.818], [-3.258, 5.598, -5.509], [-1.62, 8.439, -5.492], [-1.618, 2.803, -5.526], [0.024, 5.603, -5.506], [-0.004, 0.009, -5.516], [1.621, 2.81, -5.49], [0.002, 9.358, -4.929], [1.619, 0.936, -4.923], [1.625, 6.545, -4.927], [-1.616, 6.545, -4.965], [3.24, 3.747, -4.922], [-0.005, 3.745, -4.928], [0.0, 9.35, -2.929], [1.619, 0.935, -2.929], [1.619, 6.545, -2.929], [-1.619, 6.545, -2.929], [3.239, 3.74, -2.929], [0.0, 3.74, -2.929], [-3.239, 5.61, -2.296], [-1.619, 8.415, -2.296], [-1.619, 2.805, -2.296], [0.0, 5.61, -2.296], [0.0, 0.0, -2.296], [1.619, 2.805, -2.296], [-3.239, 5.61, -0.316], [-1.619, 8.415, -0.316], [-1.619, 2.805, -0.316], [0.0, 5.61, -0.316], [0.0, 0.0, -0.316], [1.619, 2.805, -0.316], [0.0, 9.35, 0.316], [1.619, 0.935, 0.316], [1.619, 6.545, 0.316], [-1.619, 6.545, 0.316], [3.239, 3.74, 0.316], [0.0, 3.74, 0.316], [0.0, 9.35, 2.296], [1.619, 0.935, 2.296], [1.619, 6.545, 2.296], [-1.619, 6.545, 2.296], [3.239, 3.74, 2.296], [0.0, 3.74, 2.296], [-3.239, 5.61, 2.929], [-1.619, 8.415, 2.929], [-1.619, 2.805, 2.929], [0.0, 5.61, 2.929], [0.0, 0.0, 2.929], [1.619, 2.805, 2.929], [-3.237, 5.619, 4.884], [-1.624, 8.41, 4.906], [-1.628, 2.796, 4.882], [-0.012, 5.618, 4.888], [0.012, -0.007, 4.888], [1.624, 2.783, 4.885], [0.003, 9.348, 5.555], [1.614, 0.932, 5.572], [1.624, 6.546, 5.551], [-1.624, 6.538, 5.566], [3.241, 3.739, 5.555], [-0.005, 3.732, 5.516], [0.003, 9.341, 7.516], [0.086, 3.772, 7.438], [-3.257, 9.327, 7.547], [1.557, 6.629, 7.481], [-1.649, 6.531, 7.537], [3.268, 3.632, 7.486], [-1.607, 2.807, 8.21], [0.018, 5.6, 8.108], [1.623, 2.813, 8.148], [-1.613, 8.409, 8.124], [-0.008, 11.187, 8.237], [1.595, 8.42, 8.261], [0.025, 5.613, 10.08], [1.641, 2.799, 10.138], [-1.674, 8.359, 10.093], [-4.826, 8.372, 10.239], [-3.242, 5.664, 10.271], [-0.133, 3.664, 10.455], [3.234, 3.937, 10.463], [1.629, 0.96, 10.568], [-1.543, 6.513, 10.588], [1.787, 6.417, 10.469], [-0.117, 9.295, 10.899], [-1.603, 2.806, 10.021], [2.014, 1.869, 12.741], [-0.28, 9.159, 12.822], [-0.568, 6.436, 12.818], [2.014, 7.626, 12.81], [4.33, 3.506, 12.864], [-2.987, 7.56, 12.864], [-0.256, 3.48, 12.83], [2.605, 3.363, 14.896], [0.423, 7.69, 14.922], [-2.029, 9.01, 14.956], [2.808, 6.187, 14.941], [0.265, 10.528, 15.017], [-2.171, 6.189, 14.915], [0.378, 2.14, 14.885], [0.266, 4.979, 15.028], [1.231, 6.258, 17.143], [3.48, 2.029, 17.107], [1.229, 0.649, 17.176], [-1.357, 4.753, 17.178], [-1.259, 7.56, 17.086], [1.091, 3.447, 17.144], [1.144, 9.078, 17.138], [3.612, 4.745, 17.063], [-0.547, 3.429, 19.286], [-2.876, 7.683, 19.265], [-0.556, 9.048, 19.265], [1.982, 4.903, 19.265], [1.883, 7.701, 19.359], [4.366, 3.443, 19.304], [-0.482, 6.247, 19.309], [1.936, 2.113, 19.353], [2.786, 3.438, 21.525], [0.282, 7.642, 21.513], [-2.076, 6.241, 21.544], [0.331, 2.014, 21.536], [0.347, 4.81, 21.448], [-2.132, 9.001, 21.478], [2.803, 6.254, 21.472], [0.331, 10.424, 21.437]]}, "structure_relaxed_in_r2scan": {"lattice_angstrom": [[4.858, 2.805, 0.0], [-4.858, 8.415, 0.0], [3.985, -1.332, 39.017]], "species": ["V", "V", "Pd", "Pd", "Pd", "Pd", "Pd", "Pd", "Zn", "Pd", "Pd", "Pd", "Pd", "Pd", "V", "Pd", "Zn", "O", "Zn", "Zn", "Zn", "V", "Zn", "O", "O", "O", "O", "O", "O", "Zn", "Zn", "Zn", "Zn", "Zn", "O", "O", "O", "O", "O", "Zn", "Zn", "Zn", "Zn", "Zn", "Zn", "Zn", "O", "O", "O", "O", "O", "O", "Zn", "Zn", "Zn", "Zn", "Zn", "Zn", "O", "O", "O", "O", "O", "O", "Zn", "Zn", "Zn", "Zn", "Zn", "Zn", "O", "O", "O", "O", "O", "O", "Zn", "Zn", "Zn", "Zn", "Zn", "Zn", "O", "O", "O", "O", "O", "O", "Zn", "Zn", "Zn", "Zn", "Zn", "Zn", "O", "O", "O", "O", "O", "O", "Zn", "Zn", "Zn", "Zn", "Zn", "Zn", "O", "O", "O", "O", "O", "O", "Zn", "Zn", "Zn", "Zn", "Zn", "O", "O", "O", "O", "O", "O", "V", "Pd", "V", "Pd", "Pd", "Pd", "Pd", "Pd", "Pd", "Pd", "Pd", "Pd", "Pd", "V", "V", "Pd", "V", "V", "Pd", "Pd", "Pd", "Pd", "Pd", "Pd", "V", "V", "Pd", "Pd", "Pd", "Pd", "Pd", "Pd", "V", "V", "Pd", "Pd", "Pd", "Pd", "Pd", "Pd"], "cartesian_positions_angstrom": [[1.966, 4.61, -15.481], [-0.301, 8.96, -15.39], [-0.578, 3.411, -15.515], [-2.847, 7.745, -15.553], [-0.467, 6.289, -15.35], [-2.836, 4.948, -15.355], [-0.466, 0.568, -15.323], [1.862, 2.091, -15.356], [-2.094, 3.464, -13.412], [-4.23, 7.506, -13.283], [0.278, 4.729, -13.329], [0.474, 7.585, -13.155], [-1.916, 9.079, -13.37], [2.763, 3.577, -13.052], [-1.939, 6.512, -13.081], [0.415, 1.961, -12.875], [4.591, 2.77, -11.172], [-1.67, 6.488, -11.061], [-1.619, 2.636, -11.129], [1.43, 8.356, -10.977], [0.202, 5.683, -11.102], [1.464, 2.704, -10.819], [-1.518, 8.518, -11.036], [1.712, 1.118, -10.074], [1.738, 6.513, -10.172], [-0.018, 9.42, -10.102], [3.01, 3.621, -10.13], [0.135, 3.649, -10.102], [-1.624, 8.417, -7.526], [-0.005, 9.384, -8.183], [1.655, 6.529, -8.24], [3.215, 3.726, -8.167], [-3.253, 9.367, -8.102], [0.005, 3.72, -8.116], [0.015, 5.61, -7.555], [-1.612, 2.792, -7.528], [1.606, 8.399, -7.537], [4.849, 2.827, -7.515], [1.616, 2.809, -7.462], [-1.625, 6.538, -7.866], [-3.259, 5.594, -5.528], [-1.62, 8.434, -5.512], [-1.618, 2.799, -5.549], [0.022, 5.599, -5.531], [-0.007, 0.01, -5.537], [1.622, 2.811, -5.498], [0.001, 9.356, -4.914], [1.617, 0.932, -4.906], [1.623, 6.54, -4.913], [-1.618, 6.54, -4.943], [3.243, 3.746, -4.901], [-0.009, 3.744, -4.91], [0.0, 9.35, -2.929], [1.619, 0.935, -2.929], [1.619, 6.545, -2.929], [-1.619, 6.545, -2.929], [3.239, 3.74, -2.929], [0.0, 3.74, -2.929], [-3.239, 5.61, -2.296], [-1.619, 8.415, -2.296], [-1.619, 2.805, -2.296], [0.0, 5.61, -2.296], [0.0, 0.0, -2.296], [1.619, 2.805, -2.296], [-3.239, 5.61, -0.316], [-1.619, 8.415, -0.316], [-1.619, 2.805, -0.316], [0.0, 5.61, -0.316], [0.0, 0.0, -0.316], [1.619, 2.805, -0.316], [0.0, 9.35, 0.316], [1.619, 0.935, 0.316], [1.619, 6.545, 0.316], [-1.619, 6.545, 0.316], [3.239, 3.74, 0.316], [0.0, 3.74, 0.316], [0.0, 9.35, 2.296], [1.619, 0.935, 2.296], [1.619, 6.545, 2.296], [-1.619, 6.545, 2.296], [3.239, 3.74, 2.296], [0.0, 3.74, 2.296], [-3.239, 5.61, 2.929], [-1.619, 8.415, 2.929], [-1.619, 2.805, 2.929], [0.0, 5.61, 2.929], [0.0, 0.0, 2.929], [1.619, 2.805, 2.929], [-3.23, 5.624, 4.9], [-1.62, 8.415, 4.926], [-1.622, 2.808, 4.896], [-0.002, 5.629, 4.911], [0.011, 0.005, 4.902], [1.632, 2.8, 4.904], [0.01, 9.357, 5.535], [1.615, 0.942, 5.552], [1.633, 6.556, 5.554], [-1.62, 6.543, 5.562], [3.248, 3.751, 5.552], [-0.001, 3.741, 5.514], [0.026, 9.368, 7.514], [0.059, 3.773, 7.462], [-3.252, 9.358, 7.546], [1.594, 6.633, 7.515], [-1.639, 6.543, 7.564], [3.277, 3.692, 7.512], [-1.593, 2.828, 8.225], [0.032, 5.614, 8.088], [1.632, 2.838, 8.125], [-1.603, 8.439, 8.069], [0.005, 11.212, 8.221], [1.598, 8.44, 8.259], [0.035, 5.648, 10.086], [1.659, 2.839, 10.137], [-1.653, 8.409, 10.045], [-4.808, 8.412, 10.248], [-3.232, 5.704, 10.321], [-0.088, 3.714, 10.457], [3.254, 3.942, 10.484], [1.652, 0.996, 10.547], [-1.534, 6.573, 10.522], [1.781, 6.459, 10.487], [-0.139, 9.348, 10.904], [-1.591, 2.838, 10.088], [1.998, 1.775, 12.7], [-0.312, 9.146, 12.816], [-0.59, 6.493, 12.8], [2.025, 7.624, 12.821], [4.284, 3.456, 12.882], [-3.03, 7.512, 12.9], [-0.26, 3.445, 12.786], [2.52, 3.288, 14.855], [0.438, 7.67, 14.927], [-2.012, 8.963, 14.944], [2.782, 6.116, 14.918], [0.238, 10.54, 15.045], [-2.133, 6.159, 14.932], [0.306, 2.143, 14.877], [0.202, 4.954, 15.006], [1.162, 6.243, 17.079], [3.471, 2.029, 17.079], [1.273, 0.604, 17.201], [-1.381, 4.674, 17.185], [-1.239, 7.505, 17.065], [1.068, 3.401, 17.107], [1.166, 9.048, 17.109], [3.612, 4.66, 16.991], [-0.49, 3.389, 19.291], [-2.878, 7.59, 19.255], [-0.574, 9.075, 19.192], [1.957, 4.914, 19.177], [1.839, 7.694, 19.348], [4.364, 3.478, 19.288], [-0.531, 6.239, 19.303], [1.932, 2.14, 19.344], [2.768, 3.485, 21.467], [0.233, 7.672, 21.445], [-2.118, 6.178, 21.571], [0.369, 1.999, 21.553], [0.36, 4.81, 21.394], [-2.131, 8.951, 21.411], [2.84, 6.201, 21.388], [0.301, 10.418, 21.393]]}}], "notes_on_the_results": {"notes": ["in cell 2 one or more of the contact's atoms have at least four O neighbours, as in their oxide, which the mixed layer's thickness can miss; the barrier is that of this reacted interface", "at electron barriers under 0.37 eV the Fermi level is inside r²SCAN's own conduction band, whose electrons may hold the barrier up", "in 1 of its 2 cells the two crystals have mixed, so the interface isn't abrupt: the barrier there is that of the mixed layer found, and not of the contact's own crystal and face, and the interface energy includes the heat of that reaction, as far as this thin cell and short search let it go", "the search could add or remove atoms at the chemical potentials given, as if from a reservoir, and the interface energy includes what that gained; had the two crystals been their only source, with pure elements left over, the same cells would give 0.96 J/m², or less if those elements reacted in turn"]}, "run_times": ["structure search with the learned potential PET-MAD, 3 runs (138 to 192 atoms): 761 to 970 s each on 16 vCPUs (AMD EPYC).", "r²SCAN relaxation in our DFT code, 2 runs (138 to 163 atoms): 195 to 415 s each on 16 vCPUs (AMD EPYC).", "r²SCAN single point in our DFT code (138 atoms): 1,716 s on 16 vCPUs (Intel Xeon).", "r²SCAN single point in our DFT code (163 atoms): 436 s on 16 vCPUs (AMD EPYC)."]}